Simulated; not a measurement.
{"formula": "NpO2F2", "space_group": "R-3m", "property": "magnetic ordering temperature, exchange couplings and magnons", "method": {"name": "r²SCAN+rVV10 fit to collinear orders' energies, with a classical Monte Carlo", "program": "The DFT code and UppASD 6.0.2", "known_error": "Our tests had too few crystals with such spins to give its error."}, "notes": ["These values belong to the calculated collinear order, which may well not be the real one, and another order would have others.", "The couplings are from the energies of collinear orders, with the relaxed crystal held. 18 runs were made, in cells of up to 20 atoms. The k-meshes have 60 to 121 points. The order's distortion, which is averaged out of the structure, is left out of these runs too. It lowers the calculated order, so the model can understate that order's stability and its ordering temperature.", "The Curie–Weiss temperature is much rougher than an ordering temperature, and can have the wrong sign where couplings compete.", "With the same couplings, quantum spins S would have mean-field and Curie–Weiss temperatures (S + 1)/S times as large as these classical ones.", "The remaining notes are on the crystal's structure and ground state.", "A partly filled 5f shell has several states in r²SCAN, and a calculation can end in one that is up to 0.1 eV per atom above the lowest, with another gap and another ranking of the magnetic orders.", "The ground state's moments on neptunium are the spins alone, without the orbital moments that spin–orbit coupling brings. The real moments on neptunium, and their order, may be quite different, or they may vanish.", "r²SCAN puts the filled 5f levels of neptunium too high and the empty ones too low, so the real gap may be much wider than r²SCAN's, as it was by 1.5 to 2 eV in our tests of three dioxides.", "The ground state's two gaps alone don't show whether spin–orbit coupling has inverted the bands.", "With spin–orbit coupling a gap in r²SCAN+rVV10 is usually too narrow, unless the bands are inverted, so it needn't be nearer the real one than the gap without.", "r²SCAN+rVV10 can choose the wrong magnetic order, or give one to a crystal that really has none."], "caution": "Some of these results are doubtful; see the notes after them.", "structure": {"cell": {"a": 4.176, "c": 15.014}, "sites": [["Np", "3a", 0, 0, 0], ["O", "6c", 0, 0, 0.1151], ["F", "6c", 0, 0, 0.335]], "relaxed_in": "r²SCAN+rVV10", "starting_structure": "a calculated one from the Materials Project"}, "values": {"neel_temperature_K": null}, "ground_state": {"method": "r²SCAN+rVV10", "program": "dft", "energy_above_hull_meV_per_atom": 11, "magnetic_order": "antiferromagnetic", "kind_of_order_is_decided_in_this_method": false}, "notes_on_the_results": {"notes": ["The fit is too poor for any of the figures below to be given as a value. Such a misfit comes from couplings of more than two spins, from orbitals that are filled differently in different orders, or from longer couplings than could be fitted.", "They are fitted to E = −Σ J e·e over pairs of unit vectors, so a positive J favours parallel spins. There are 6 couplings, out to 8.4 Å, which take in those of longer bonds. Of the couplings, 5 are too small to tell from none, and taken as none. The fit misses the energies by 0.16 meV per spin, where those energies span 1.5 meV per spin. The spins are Np 1.0 μB, by the orders' net moments. Spin–orbit coupling is left out, and the functional describes the f moments of Np badly, so what follows may be far from the truth.", "The chief couplings in meV, each with the first atom's number of such neighbours and how their spins lie: Np–Np −0.34 (6 at 4.18 Å, 33% opposed).", "All of one atom's couplings add up to: Np −0.68 meV. In such a sum each counts as positive where it favours this order. In the model, parallel spins lie 0.68 meV per spin above this order, with the structure held.", "Cooled in UppASD, the model ends in a spiral or canted state, 0.85 meV per spin below this order. In that state the Np–Np pairs at 4.18 Å that are parallel in this order have a mean cosine of −0.50, and the Np–Np pairs at 4.18 Å that are opposed in this order have a mean cosine of −0.50.", "In a classical Monte Carlo (UppASD) the cooled state orders at 1.2 K, against 3.9 K in mean field. That state isn't the collinear order that was calculated. In one direction its order has next to no stiffness, since its layers or chains are hardly coupled or since couplings cancel, and a lone layer or chain of such spins never quite orders. So the Monte Carlo's figure is only an estimate: the temperature at which the order spreads across the finite sample that was simulated, or across one of its layers. Whether and where the real crystal orders would depend on its anisotropy and on quantum fluctuations, which are left out. The Curie–Weiss temperature is −7.9 K.", "The remaining notes are on the crystal's structure and ground state.", "The crystal lies 11 meV per atom above another structure of this formula, one from the Materials Project in space group R-3m too, with much the same sites.", "The magnetic order is undecided, since the lowest states are too close to rank with confidence.", "The pattern of the opposed spins is in doubt, since the order that was lowest in rougher runs seems to lack a change of structure by which the ground state gained.", "In its magnetic order, a distortion strains the crystal by up to 0.8%, which is averaged out in the structure that is given."]}, "run_times": {"this_property": ["r²SCAN+rVV10 single point, 12 runs (20 atoms, spin-polarised): from 28 s to 49 s (both of those: 72 k-points) on 16 vCPUs (AMD EPYC), summing to 7.2 min.", "r²SCAN+rVV10 single point, 6 runs (10 atoms, spin-polarised): from 29 s (121 k-points) to 48 s (120 k-points) on 4 vCPUs (AMD EPYC), summing to 3.8 min.", "UppASD, classical Heisenberg Monte Carlo temperature scan with the model's ground state (4 spins and 12 couplings per cell, supercells of some thousands of spins): 64 s on 16 vCPUs (Intel Xeon).", "Together these used 2.5 vCPU-hours."]}}